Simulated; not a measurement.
{"formula": "LiCaCrF6", "space_group": "P-31c", "property": "dielectric response", "method": {"name": "r²SCAN+U (U = 1 eV on Cr) finite displacements for the vibrations and the Born charges, by forces and Berry phases, and HSE06 perturbation theory for the electronic permittivity, at 0 K, in its magnetic order", "program": "dft", "known_error": "In our tests of this method on magnetic insulators in which HSE06 gave a value, most of them with a U, the electronic permittivity was typically 5% from the measured one (12 crystals, whose mean errors reached 10%), and the static one typically 7% (15, many measured at room temperature, whose mean errors reached 21%)."}, "notes": ["Perturbation theory here doesn't take r²SCAN with spin, so the electronic permittivity is HSE06's, on the same structure.", "The indices and the reflectance, at normal incidence, hold well below the gap and above the vibrations, and the polarisability is by Clausius and Mossotti's relation. A single permittivity is a mean over directions, and the single index and the reflectance follow from the mean electronic permittivity. The principal indices are listed lowest first, and the birefringence is their spread.", "Tensors have x along a and y in the plane of a and b, and a Born tensor is that of the atom at its site's listed position, with a row for each direction of the field.", "The listed frequencies are harmonic, at Γ and transverse, with each degenerate set given once. Stability away from Γ wasn't calculated.", "The remaining notes are on the crystal's structure and ground state.", "In our tests on five chlorides and bromides, the gap in r²SCAN with a U was up to 1.5 eV too narrow. We have tested no fluoride, whose gap may be several eV too narrow.", "r²SCAN+U can choose the wrong magnetic order, or give one to a crystal that really has none."], "caution": "The crystal's structure or ground state is in some doubt; see the notes after the results.", "values": {"static_permittivity": 6.11, "electronic_permittivity": 2.16, "ionic_permittivity": 3.95, "refractive_index": 1.47, "principal_refractive_indices": [1.462, 1.472, 1.472], "birefringence": 0.01, "reflectance_below_the_gap": 0.036, "electronic_polarisability_Å3_per_formula_unit": 7.29, "static_permittivity_tensor": [[6.08, 0, 0], [0, 6.08, 0], [0, 0, 6.17]], "electronic_permittivity_tensor": [[2.17, 0, 0], [0, 2.17, 0], [0, 0, 2.14]], "born_charges_e": [{"site": "Li", "mean": 1.06, "tensor": [[1.17, 0, 0], [0, 1.17, 0], [0, 0, 0.83]]}, {"site": "Ca", "mean": 2.49, "tensor": [[2.38, -0.2, 0], [0.2, 2.38, 0], [0, 0, 2.71]]}, {"site": "Cr", "mean": 2.99, "tensor": [[3.08, 0, 0], [0, 3.08, 0], [0, 0, 2.82]]}, {"site": "F", "mean": -1.09, "tensor": [[-0.91, -0.2, -0.1], [-0.18, -1.3, -0.51], [-0.07, -0.51, -1.06]]}], "infrared_active_frequencies_cm-1": [121, 131, 178, 187, 248, 251, 280, 289, 329, 350, 392, 453, 514, 532], "permittivity_that_each_adds": [0.27, 0.58, 0.49, 0.1, 0.0, 0.1, 0.47, 0.43, 0.06, 0.33, 0.33, 0.1, 0.43, 0.28], "other_optical_frequencies_cm-1": [95, 119, 161, 228, 231, 236, 239, 254, 257, 276, 321, 334, 340, 376, 389, 455, 521, 551, 564, 638], "highest_polar_longitudinal_frequency_cm-1": 651}, "structure": {"cell": {"a": 5.085, "c": 9.791}, "sites": [["Li", "2c", "1/3", "2/3", 0.25], ["Ca", "2b", 0, 0, 0], ["Cr", "2d", "2/3", "1/3", 0.25], ["F", "12i", 0.0147, 0.3633, 0.6404]], "relaxed_in": "r²SCAN+U (U = 1 eV on Cr)", "starting_structure": "a calculated one from the Materials Project"}, "ground_state": {"method": "r²SCAN+U", "program": "dft", "energy_above_hull_meV_per_atom": 0, "magnetic_order": "ferromagnetic", "kind_of_order_is_decided_in_this_method": false}, "notes_on_the_results": {"notes": ["Of the 3.95 that the ions add to the mean permittivity, 0.58 comes from the vibration at 131 cm⁻¹ (kinetic energy 73% F and 26% Ca), 0.49 from that at 178 cm⁻¹ (72% F and 28% Ca) and 0.47 from that at 280 cm⁻¹ (75% F and 24% Ca). The lowest vibration that adds 0.1 or more is at 121 cm⁻¹ (85% F and 15% Ca), and adds 0.27. The polar vibrations' mean frequency, weighted by what each adds and taken over inverse squares, is 208 cm⁻¹.", "The lowest optical vibration's kinetic energy is 70% F and 27% Cr, and the highest one's 54% F and 36% Cr.", "The structure's symmetry forbids piezoelectricity.", "For comparison, the crystal was relaxed again and calculated wholly in PBEsol, with a U of 2.8 eV on Cr. Its volume there is the same. Its gap on the k-mesh is then 3.80 eV. That gives a mean electronic permittivity of 2.36 and a static one of 6.63, with the lowest vibration at 93 cm⁻¹. That relaxation, and any run in PBEsol with phonons or Berry phases, count in this record's times, but not in its values.", "The remaining notes are on the crystal's structure and ground state.", "The magnetic order is undecided, since the lowest states are too close to rank with confidence.", "The gap depends on the order: in r²SCAN+U and on the same k-points, another state, with opposed spins and no net moment, has a gap that is 0.06 eV wider."]}, "run_times": {"this_property": ["r²SCAN+U finite-difference Γ-point phonons with their ground state (18 atoms, 48 k-points, spin-polarised): 50 s on 16 vCPUs (AMD EPYC).", "r²SCAN+U single point with Berry-phase polarisation (18 atoms, 75 k-points, spin-polarised): 14 s on 4 vCPUs (AMD EPYC).", "r²SCAN+U single point with Berry-phase polarisation, 9 runs (18 atoms, 75 k-points, spin-polarised): 14 to 20 s each on 16 vCPUs (AMD EPYC), summing to 2.5 min.", "HSE06 single point (18 atoms, 12 k-points, spin-polarised): 15 s on 16 vCPUs (AMD EPYC).", "HSE06 DFPT permittivity and Born charges with their ground state (18 atoms, 12 k-points, further k-points of its own for the field's response, spin-polarised): 2.2 min on 16 vCPUs (AMD EPYC).", "PBEsol+U single point, 2 runs (18 atoms, spin-polarised): 13 s (48 k-points) and 27 s (256 k-points) on 4 vCPUs (AMD EPYC).", "PBEsol+U relaxation (18 atoms, 48 k-points, spin-polarised, 5 steps): 18 s on 4 vCPUs (AMD EPYC).", "PBEsol+U single point with band energies, 3 runs (18 atoms, 256 k-points, spin-polarised): from 12 s (bands at 12 k-points) to 15 s (bands at 45 k-points) on 16 vCPUs (AMD EPYC), summing to 42 s.", "PBEsol+U DFPT Γ-point phonons, permittivity and Born charges with their ground state (18 atoms, 48 k-points, further k-points of its own for the field's response, spin-polarised): 44 s on 16 vCPUs (AMD EPYC).", "Together these used 2.0 vCPU-hours."]}}